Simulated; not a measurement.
{"formula": "Lu2MnSe4", "space_group": "Fd-3m", "property": "electronic permittivity and Born charges", "method": {"name": "HSE06 perturbation theory, with the ions held, on the structure from r²SCAN+rVV10, in its magnetic order and averaged over that order's domains", "program": "dft", "known_error": "In our tests of HSE06 on 15 magnetic insulators, beside four in which it gave no value or didn't finish, the electronic permittivity was typically 6% from the measured one, and no crystal's mean error was much over 10%, except in two compounds of Eu, whose values were 20 and 51% too high."}, "notes": ["The indices and the reflectance, at normal incidence, hold well below the gap and above the vibrations, and the polarisability is by Clausius and Mossotti's relation.", "Tensors have x along a and y in the plane of a and b, and a Born tensor is that of the atom at its site's listed position, with a row for each direction of the field.", "The structure's stability wasn't tested in HSE06.", "The remaining notes are on the crystal's structure and ground state.", "Without a U, the gap in r²SCAN+rVV10 of a compound with moments on an open d shell can be several times too narrow.", "r²SCAN+rVV10 can choose the wrong magnetic order, or give one to a crystal that really has none."], "caution": "Some of these results are doubtful; see the notes after them.", "structure": {"origin_choice": 2, "cell": {"a": 11.35}, "sites": [["Lu", "16c", 0, 0, 0], ["Mn", "8b", 0.375, 0.375, 0.375], ["Se", "32e", 0.2457, 0.2457, 0.2457]], "relaxed_in": "r²SCAN+rVV10", "starting_structure": "a calculated one from the Materials Project"}, "values": {"electronic_permittivity": 5.98, "refractive_index": 2.45, "principal_refractive_indices": [2.446, 2.446, 2.446], "birefringence": 0.0, "reflectance_below_the_gap": 0.176, "electronic_polarisability_Å3_per_formula_unit": 27.2, "electronic_permittivity_tensor": [[5.98, 0, 0], [0, 5.98, 0], [0, 0, 5.98]], "born_charges_e": [{"site": "Lu", "mean": 3.53, "tensor": [[3.53, 0.45, 0.45], [0.45, 3.53, 0.45], [0.45, 0.45, 3.53]]}, {"site": "Mn", "mean": 2.44}, {"site": "Se", "mean": -2.38, "tensor": [[-2.38, -0.22, -0.22], [-0.22, -2.38, -0.22], [-0.22, -0.22, -2.38]]}]}, "ground_state": {"method": "r²SCAN+rVV10", "program": "dft", "energy_above_hull_meV_per_atom": 9, "magnetic_order": "antiferromagnetic"}, "notes_on_the_results": {"notes": ["Those differ slightly, which adds to the error of any difference between the runs, and can by itself fail a check.", "The field's first k-mesh was too coarse, so HSE06's response is from a finer one."]}, "run_times": {"this_property": ["HSE06 single point (28 atoms, 8 k-points, spin-polarised): 56 s on 16 vCPUs (AMD EPYC).", "HSE06 DFPT permittivity and Born charges with their ground state (28 atoms, 8 k-points, spin-polarised): 74 min on 32 vCPUs (AMD EPYC).", "PBEsol+U single point (28 atoms, 18 k-points, spin-polarised): 30 s on 4 vCPUs (AMD EPYC).", "PBEsol+U single point (28 atoms, 64 k-points, spin-polarised): 22 s on 16 vCPUs (AMD EPYC).", "PBEsol+U single point with band energies, 2 runs (28 atoms, 64 k-points, spin-polarised): 27 s (bands at 5 k-points) and 65 s (bands at 44 k-points) on 16 vCPUs (AMD EPYC).", "HSE06 DFPT permittivity and Born charges with their ground state (28 atoms, 32 k-points, further k-points of its own for the field's response, spin-polarised): 82 min on 32 vCPUs (Intel Xeon).", "Together these used 84 vCPU-hours."]}}